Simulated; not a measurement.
{"formula": "Li6NIBr2", "space_group": "C2/m", "property": "refractive index and optical absorption", "method": {"name": "r²SCAN by independent particles, moved to HSE06's gap, without excitons, local fields, phonons or spin–orbit coupling", "program": "dft", "known_error": "In our tests on 54 crystals with direct gaps over 1.2 eV, it missed the refractive index measured below the gap by 3% on average, while Abbe numbers were about a quarter too high, and absorption near the edge was often only half the measured."}, "notes": ["If p, d or f levels of I form a band edge, spin–orbit coupling mixes them, which can shrink the spread between polarisations.", "The onsets share the error of HSE06's gap. In our tests on 150 semiconductors to which it gave 1 to 4 eV, HSE06 missed the measured gap by 0.3 eV on average, and was up to about 1 eV too narrow in ionic ones.", "The remaining notes are on the crystal's structure and ground state.", "The gap in r²SCAN is typically 20 to 30% too narrow, by our tests."], "caution": "The crystal's structure or ground state is in some doubt; see the notes after the results.", "values": {"refractive_index_at_long_wavelengths": 1.84, "electronic_permittivity": 3.4, "refractive_index_at_589_nm": 1.9, "refractive_index_at_589_nm_by_polarisation": {"at 19° from c": 1.87, "along b": 1.91, "at 15° from a": 1.92}, "birefringence_at_long_wavelengths": 0.042, "birefringence_at_589_nm": 0.047, "abbe_number": 19, "onset_of_direct_absorption_at_1_per_μm_eV": 3.69, "onset_above_band_gap_eV": 0.14, "onset_of_direct_absorption_at_10_per_μm_eV": 4.33, "direct_absorption_at_589_nm_per_μm": 0, "efficiency_of_an_ideal_solar_cell_0.5_μm_thick_by_direct_absorption_percent": 0.6}, "structure": {"cell": {"a": 8.535, "b": 8.345, "c": 6.765, "beta": 124.14}, "sites": [["Li", "4i", 0.1191, 0, 0.8292], ["Li", "8j", 0.1563, 0.1674, 0.2181], ["N", "2a", 0, 0, 0], ["I", "2b", 0, 0.5, 0], ["Br", "4h", 0, 0.2297, 0.5]], "relaxed_in": "r²SCAN", "starting_structure": "a calculated one, made by putting other elements into a structure from the Materials Project or the Crystallography Open Database and relaxing it with the learned potential PET-OMat"}, "ground_state": {"method": "r²SCAN", "program": "dft", "energy_above_hull_meV_per_atom": 18, "magnetic_order": "none"}, "notes_on_the_results": {"notes": ["Every transition is moved up by 0.56 eV, which makes the least direct gap 3.60 eV, as in HSE06. The band gap in HSE06 is 3.55 eV, and without phonons nothing is absorbed between the two.", "The transition across r²SCAN's least direct gap, at Γ, is allowed: its Kane energy 2|p|²/m is 1.11 eV, as a mean over polarisations. Another strong transition lies only 0.11 eV higher, and isn't counted.", "Some polarisation reaches 1 per μm at 3.62 eV, and at 3.76 eV all of them do, a spread of 0.14 eV. The first polarisation lies at 9° from a and the last at 51° from c, 82° apart.", "Up to 11 eV, the mean ε₂, smoothed by 0.1 eV, has peaks of 3.0 at 5.5 eV and 5.1 at 9.0 eV.", "The remaining notes are on the crystal's structure and ground state.", "The competing phase LiI in space group P6_3mc has its ions in tetrahedra, and isn't the usual form, which is rock salt."]}, "run_times": {"this_property": ["HSE06 single point with band energies (10 atoms, 32 k-points, bands at 4 k-points): 11 s on 16 vCPUs (Intel Xeon).", "r²SCAN single point with independent-particle optics (10 atoms, 80 k-points, 66 bands, k·p interpolation between the k-points): 23 s on 4 vCPUs (AMD EPYC).", "r²SCAN single point with independent-particle optics (10 atoms, 80 k-points, 1 k-point for the optics, 19 empty bands): 7 s on 4 vCPUs (AMD EPYC).", "Together these used 4.9 vCPU-minutes."]}}